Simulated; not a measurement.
{"formula": "Ta3Nb4Co6", "space_group": "R-3m", "property": "orbital make-up of the electronic states", "method": {"name": "r²SCAN, with Löwdin's projections of the states", "program": "our DFT code", "known_error": "In our tests on 61 crystals, our DFT code and VASP agreed within 0.05 eV on a centre and 1 point on a share nine times in ten, but another choice of orbitals often changes a share by 10 to 60% of itself, and typically moves a centre by 0.1 eV, or by 0.3 for an early metal's d and 0.7 for a metal's p."}, "notes": ["Our DFT code projects the states on free atoms' orbitals, made orthogonal by Löwdin's method, and our own script averages over energy, so counts and shares are approximate.", "A shell's centre is the mean energy of the middle 80% of its filled states, over all its element's atoms, and its marks are the means around their 10% and 90% points. Its count includes its share of the bonds, so a formally empty shell has one too.", "Energies are from the Fermi level, and states are counted down to −12 eV, or −17 for Ta 5d and Nb 4d. A shell may have gaps between its marks, so its centre is a mean and needn't be a level. Weight in a distant band can pull a mark far out, and the centre too.", "Densities of states are of both spins, and are converged to about 5%, except beside narrow peaks and in dips. Those at the Fermi level are averaged over about 0.1 eV, so beside a steep edge they take in its tail.", "The rest of the states lies in shells that aren't named, such as most elements' outer s, or in no orbital, as between the atoms. Most metals' empty p shells aren't projected on, so their neighbours' counts and shares take in part of that weight.", "These states are calculated without spin–orbit coupling, which would split Ta 5d.", "The remaining notes are on the crystal's structure and ground state.", "r²SCAN puts the magnetic metals Cr, Fe and Co too low in energy beside many of their compounds, so one that has been made can seem unstable, most of all where that element is among its competing phases.", "r²SCAN can give a metal moments that are too large, or that the real one lacks, and can choose the wrong order."], "caution": "The crystal's structure or ground state is in some doubt; see the notes after the results.", "structure": {"cell": {"a": 4.945, "c": 26.369}, "sites": [["Ta", "3a", 0, 0, 0], ["Ta", "6c", 0, 0, 0.4496], ["Nb", "6c", 0, 0, 0.1656], ["Nb", "6c", 0, 0, 0.3457], ["Co", "18h", 0.1629, 0.8371, 0.7453]], "relaxed_in": "r²SCAN", "starting_structure": "a calculated one from the Open Quantum Materials Database"}, "values": {"filled_shells": {"Ta 5d": {"electrons_per_atom": 4.1, "centre_eV": -2.46, "lower_mark_eV": -4.5, "upper_mark_eV": -0.6}, "Nb 4d": {"electrons_per_atom": 4.3, "centre_eV": -2.28, "lower_mark_eV": -4.6, "upper_mark_eV": -0.4}, "Co 3d": {"electrons_per_atom": 7.8, "centre_eV": -2.3, "lower_mark_eV": -4.0, "upper_mark_eV": -0.7}}, "states_at_the_fermi_level_per_eV_per_atom": 0.89, "mean_states_per_eV_per_atom_in_ranges_from_the_fermi_level": {"−1.5 to 0 eV": 1.22, "−0.3 to 0 eV": 0.96, "0 to 0.3 eV": 0.89, "0 to 1.5 eV": 0.9}, "shares_at_the_fermi_level_percent": {"Co 3d": 39, "Nb 4d": 33, "Ta 5d": 16, "the rest": 11}, "states_at_the_fermi_level_per_eV_per_atom_of_its_element": {"Ta 5d": 0.62, "Nb 4d": 0.97, "Co 3d": 0.76}}, "ground_state": {"method": "r²SCAN", "program": "our DFT code", "energy_above_hull_meV_per_atom": 43, "magnetic_order": "antiferromagnetic"}, "notes_on_the_results": {"notes": ["Within 1.5 eV of the Fermi level the density of states, per eV and atom and averaged over about 0.1 eV, is highest (1.54) at −0.95 eV. Within 1.5 eV of the Fermi level it is lowest (0.81) at +0.50 eV.", "The remaining notes are on the crystal's structure and ground state.", "Another structure of this formula, one from OQMD in space group R-3m too but with its atoms arranged differently, lies 9 meV per atom below the crystal.", "In its magnetic order, a distortion strains the crystal by up to 1.5% and shifts atoms by up to 0.01 Å, which is averaged out in the structure that is given."]}, "run_times": {"this_property": ["Our DFT code, r²SCAN single point with density of states (13 atoms, 9×9×9 k-mesh, 16×16×16 k-mesh for the density of states, spin-polarised): 11 min on 16 vCPUs (AMD EPYC)."]}}